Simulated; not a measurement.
{"property": "core-level binding energies and their shifts (XPS)", "surface": "amorphous Al₂O₃ with 7.2 OH per nm²", "species": "SiH3Cl (chlorosilane), adsorbed whole. Its Si is bonded to 1 O of the surface. It accepts 2 hydrogen bonds. Within the slab 1 O–H bond opened and 1 O–H bond formed.", "structure_from": "r²SCAN+rVV10 in our DFT code relaxed it, after a search with a learned potential. It's the lowest structure found in which the adsorbate stays whole, and its reactions, which may lead lower, weren't searched for. In that functional it lies at -1.06 eV from the clean slab and the free adsorbate.", "series": ["Core levels after adsorption of the chlorosilanes on amorphous Al₂O₃ with 7.2 OH per nm², changing the number of Cl", "Core levels after adsorption of SiH3Cl on hydroxylated amorphous oxides, changing the oxide"], "slab": "The slab was cut from a glass that the learned potential PET-MAD-S 1.6 quenched from the melt, and that r²SCAN+rVV10 relaxed to zero stress. Its lower part is held, and carries three split water molecules. That potential placed the water, and annealed the slab, and r²SCAN+rVV10 then chose among several forms. Here its cell has 36 Al, 61 O, 17 H, Si and Cl in all, on 1.11 nm², which makes 0.90 of the added species per nm². This is one patch of 1.1 nm² of one glass, whose sites differ from each other and from other patches'. The clean face is metastable, as a rearranged form of a slab of 111 atoms lies about 1.0 eV lower in r²SCAN+rVV10.", "definition": "A binding energy is the energy that takes one electron out of that atom's core shell, with the other electrons relaxed and the nuclei held, as in the main line of an X-ray photoelectron spectrum (XPS). It counts from the clean face's vacuum level, with the substrate's own lines held where they are on the clean face, as spectra are aligned in practice. A measured spectrum counts from the sample's Fermi level, and so lies several eV lower, so it's the distances between the lines here, the substrate's included, that compare with one. A shift is this line less the other, so that a positive one is a higher binding energy. Its initial-state part is the change in the depth of the shell's Kohn–Sham level without a hole, and its final-state part is the rest, which is negative where the hole is better screened. Satellites, multiplets and vibrations are left out.", "method": "Plane-wave PAW DFT in VASP 6.6.1, in r²SCAN, HSE06 and PBEsol, all on that one structure, with a cutoff of 450 eV, real-space projectors, Gaussian smearing of 0.05 eV, the Γ point, and the Coulomb kernel cut off across the vacuum. The PAW files are Al_GW, O, H, Si_GW and Cl_GW. Each energy is the difference of two self-consistent total energies, with and without the hole (ΔSCF). The hole is spherical and has no spin, and the rest of the core is frozen. The runs have no spin. The electron leaves the slab. Our own classical correction turns the thin slab, with a hole in every cell, into a thick solid with one hole. It treats the hole as a charge in a layered dielectric (after Komsa and Pasquarello, Phys. Rev. Lett. 110, 095505, 2013), whose permittivity is the slab's own answer to a field in r²SCAN. With a hole the bands' fillings are held, with few or no empty bands, so VASP's warnings of too few bands and of their order are expected. The energy is minimised until a step gains under 3 meV, or for at most 16 steps (twice, if those still gain over 30), in PBEsol from the ground state's orbitals, and then in each other functional from the last one's. That aims at the state which grows out of the ground state, though where the hole pulls an empty level down, electrons can drift into it. Charges are Bader's, from critic2, and count the hole's own. They're only a rough guide to a shift, since a hole makes its atom's basin swell, and the border between two atoms of one element moves easily. So a species' gain of Bader electrons overstates what the hole draws from the slab, most of all where its atom is bonded to the surface. A bond here is a distance within about 0.4 Å of the sum of two covalent radii.", "scale": "The calculation gives only differences, so each functional is made to match one measured line of each element, which no shift depends on: Si 2p3/2 at 107.1 eV in SiH4 gas (our estimate from the 107.3 eV that Ozaki et al., 2016 give for Si 2p, which we take for the doublet's centre); Cl 2p3/2 at 207.39 eV in HCl gas (as given by Beach, 1985); O 1s at 539.9 eV in H2O gas (as given by Ozaki et al., 2016); Al 2p3/2 at 72.7 eV from the Fermi level in aluminium (as given by Preobrajenski et al., 2021), with HSE06 made to match r²SCAN on AlCl3 gas instead. ", "known_errors": "Our lab check was on OH, water and small molecules on oxides, half of them on TiO₂. r²SCAN missed 14 measured shifts between two lines of one element in one sample by 0.30 eV on average, or 11% of their mean size (HSE06 by 0.31 eV and PBEsol by 0.29 eV), and by 1.1 at most, and had the right sign in 14 of the 14 of 0.2 eV or more. It missed 4 distances between lines of unlike elements by 0.34 eV on average, or 0.16% (HSE06 by 0.26 eV and PBEsol by 0.53 eV), and by 0.5 at most. That met our own marks. It had no case like this one, with such a species on this sort of substrate, so these values' errors may be larger. The scale of Al is set in a metallic crystal, and carries over to other materials less well. On such scales r²SCAN's binding energies of gases were off from measurements by -0.1 to +0.1 eV for Sn, -1.2 to -0.3 eV for Ti, -1.1 to -0.3 eV for Cr, +0.3 to +0.4 eV for Fe and +0.2 to +0.9 eV for Co (at most 0.3%), and no other element was tested. A distance between such a line and another element's has that error too, and shifts between like compounds should be surer. On the molecules by which we chose the PAW files, r²SCAN's shifts differed on average from those of all-electron PySCF, whose whole core relaxes, by 0.18 eV for Si (7%; 6 molecules; 0.11 eV in the final-state part alone), 0.09 eV for Cl (3%; 7 molecules; 0.03 eV in the final-state part alone), 0.03 eV for O (2%; 8 molecules; 0.05 eV in the final-state part alone) and 0.15 eV for Al (6%; 6 molecules; 0.09 eV in the final-state part alone). In tests on a few insulators and semiconductors, a line moved by 0.03 eV on average and 0.16 at most with the holes twice as far apart, at the same coverage (21 holes, in PBEsol); by 0.03 eV on average and 0.10 at most with a thicker slab (9 holes, in PBEsol); by 0.01 eV on average and 0.08 at most with a finer k-mesh (15 holes, in PBEsol); by 0.03 eV on average and 0.13 at most with a cutoff of 600 eV and exact projectors (9 holes, in r²SCAN). Between our thin slabs of one compound, the distance of the substrate's own lines from each other varies by up to about 0.4 eV (0.7 in SrTiO₃). No shift of a surface species from a free molecule was checked against measurements, and such a one also has the error of the face's vacuum level. The lines are for this coverage, and include the field of the species in the other cells. In three PBEsol tests outside metals, a quarter of the coverage moved a line by 0.14 to 0.37 eV, or 14 to 27% of the species' change to the vacuum level. A line also depends on its structure: bonds 0.02 Å shorter moved one molecule's Hf 4f by 0.22 eV.", "substrate": {"about": "Its own lines are of a hole on one atom near the clean slab's middle, which is only 5 Å under its outermost atoms, moved by their initial-state shifts to the mean of that element's atoms there.", "binding_energy_eV": {"Al 2p3/2": {"r²SCAN": 79.2, "HSE06": 79.16, "PBEsol": 78.93}, "O 1s": {"r²SCAN": 536.03, "HSE06": 535.99, "PBEsol": 536.04}}, "standard_deviation_of_those_atoms'_levels_in_r²SCAN_eV": {"Al": 0.38, "O": 0.44}, "electronic_permittivity_in_the_slab's_middle_in_r²SCAN": 2.8, "change_of_the_vacuum_level_from_the_clean_face's_in_r²SCAN_eV": 0.25}, "lines": [{"line": "Si 2p3/2", "atom": "Si1", "which_is": "Si in SiH3Cl, bonded to 3 H and Cl, and to O of the surface", "atoms_like_it_with_itself": 1, "bond_lengths_ang": {"H": [1.47, 1.47, 1.48], "Cl": [2.33], "surface O": [1.92]}, "height_over_the_clean_face's_outermost_heavy_atom_ang": 0.1, "binding_energy_eV": {"r²SCAN": 106.52, "HSE06": 106.57, "PBEsol": 106.36}, "shifts": [{"from": "free SiH3Cl's Si bonded to 3 H and Cl", "eV": {"r²SCAN": -1.53, "HSE06": -1.5, "PBEsol": -1.63}, "initial-state_part_in_r²SCAN_eV": -0.4, "final-state_part_in_r²SCAN_eV": -1.13}], "in_r²SCAN": {"bader_charge_without_and_with_the_hole_e": [2.73, 1.97], "species'_gain_of_bader_electrons_with_the_hole": 0.23, "correction_for_the_hole's_images_already_included_eV": 2.98}}, {"line": "Cl 2p3/2", "atom": "Cl2", "which_is": "Cl in SiH3Cl, bonded to Si", "atoms_like_it_with_itself": 1, "bond_lengths_ang": {"Si": [2.33]}, "hydrogen_bonds": ["accepted from O, 2.14 Å from the H", "accepted from O, 2.60 Å from the H"], "height_over_the_clean_face's_outermost_heavy_atom_ang": 0.3, "binding_energy_eV": {"r²SCAN": 203.42, "HSE06": 203.37, "PBEsol": 203.44}, "shifts": [{"from": "free SiH3Cl's Cl bonded to Si", "eV": {"r²SCAN": -2.84, "HSE06": -2.86, "PBEsol": -2.84}, "initial-state_part_in_r²SCAN_eV": -1.45, "final-state_part_in_r²SCAN_eV": -1.39}], "in_r²SCAN": {"bader_charge_without_and_with_the_hole_e": [-0.77, 0.01], "species'_gain_of_bader_electrons_with_the_hole": 0.14, "correction_for_the_hole's_images_already_included_eV": 2.98}}, {"line": "O 1s", "atom": "O3", "which_is": "surface O bonded to H and Al, and to Si of the species", "atoms_like_it_with_itself": 1, "bond_lengths_ang": {"H": [0.96], "Al": [1.83], "species Si": [1.92]}, "height_over_the_clean_face's_outermost_heavy_atom_ang": -0.1, "binding_energy_eV": {"r²SCAN": 538.15, "HSE06": 538.1, "PBEsol": 538.09}, "shifts": [{"from": "the substrate's own line", "eV": {"r²SCAN": 2.12, "HSE06": 2.11, "PBEsol": 2.05}, "initial-state_part_in_r²SCAN_eV": 1.31, "final-state_part_in_r²SCAN_eV": 0.81}], "in_r²SCAN": {"bader_charge_without_and_with_the_hole_e": [-1.48, -0.88], "correction_for_the_hole's_images_already_included_eV": 2.94}}, {"line": "O 1s", "atom": "O4", "which_is": "surface O bonded to H and 2 Al", "atoms_like_it_with_itself": 1, "bond_lengths_ang": {"H": [1.02], "Al": [1.79, 1.8]}, "hydrogen_bonds": ["donated to O, 1.61 Å from the H"], "height_over_the_clean_face's_outermost_heavy_atom_ang": -2.5, "binding_energy_eV": {"r²SCAN": 537.95, "HSE06": 537.92, "PBEsol": 537.85}, "shifts": [{"from": "the substrate's own line", "eV": {"r²SCAN": 1.91, "HSE06": 1.93, "PBEsol": 1.8}, "initial-state_part_in_r²SCAN_eV": 1.39, "final-state_part_in_r²SCAN_eV": 0.52}], "in_r²SCAN": {"bader_charge_without_and_with_the_hole_e": [-1.56, -0.92], "correction_for_the_hole's_images_already_included_eV": 2.64}}, {"line": "O 1s", "atom": "O5", "which_is": "surface O bonded to 3 Al", "atoms_like_it_with_itself": 1, "bond_lengths_ang": {"Al": [1.78, 1.79, 1.93]}, "hydrogen_bonds": ["accepted from O, 1.61 Å from the H"], "height_over_the_clean_face's_outermost_heavy_atom_ang": -2.9, "binding_energy_eV": {"r²SCAN": 536.04, "HSE06": 535.99, "PBEsol": 536.1}, "shifts": [{"from": "the substrate's own line", "eV": {"r²SCAN": 0.0, "HSE06": 0.0, "PBEsol": 0.06}, "initial-state_part_in_r²SCAN_eV": -0.08, "final-state_part_in_r²SCAN_eV": 0.08}], "in_r²SCAN": {"bader_charge_without_and_with_the_hole_e": [-1.63, -0.94], "correction_for_the_hole's_images_already_included_eV": 2.64}}], "agreement_of_the_functionals": {"shifts_whose_sign_they_agree_on": 4, "shifts_whose_sign_they_disagree_on": 0, "other_shifts_within_0.1_eV_of_zero_in_one_or_more": 1, "their_mean_span": "0.08 eV, or 5% of the shifts' mean size"}, "clean_face's_top_atoms'_binding_energies_in_r²SCAN_eV": ["O bonded to H and 2 Al, 1.3 Å deep: 537.32", "O bonded to H and 2 Al, 2.4 Å deep: 537.54", "O bonded to H and Al, 0.0 Å deep: 536.31", "O bonded to H and Al, 0.5 Å deep: 537.19", "O bonded to H and 3 Al, 2.9 Å deep: 537.35", "O bonded to 3 Al, 2.8 Å deep: 535.97", "O bonded to 3 Al, 2.8 Å deep: 536.76", "O bonded to 2 Al, 2.5 Å deep: 535.84"], "structure": {"about": "In Å, with z along the outward normal. The atoms with lines are numbered, and the rest of the species and the slab's nearest atoms follow.", "cell_ang": [[10.363, 0.0, 0.0], [-0.074, 10.699, 0.0], [0.0, 0.0, 23.0]], "atoms": ["Si1 0.00 0.00 0.00", "Cl2 2.19 -0.81 0.15", "O3 -1.74 0.77 -0.27", "O4 0.96 2.02 -2.64", "O5 -1.45 1.16 -3.07", "H 0.49 1.32 0.44", "H -0.01 -0.43 -1.41", "H -0.49 -0.97 1.00", "H -1.85 1.55 0.29", "H 0.02 1.65 -2.59", "Al -2.29 2.64 -3.60", "Al -1.23 -0.50 -3.71", "Al 0.64 3.72 -3.12", "Al 1.89 0.84 -3.63", "Al -2.80 0.77 -1.75", "H 2.15 -1.97 -1.64", "O -2.57 -0.90 -2.47", "O -3.34 2.45 -2.03", "H 1.78 -3.36 -0.15", "O -1.07 3.80 -2.87", "O 0.68 -0.26 -4.14", "O 2.88 1.89 -4.62", "O -2.24 -0.40 -5.21", "O -4.36 -0.12 -1.11", "O 0.86 3.95 -4.86", "O -1.91 2.85 -5.47", "O 1.89 4.86 -2.55", "O -0.65 -2.18 -3.89", "O 3.46 0.21 -2.95", "O 2.26 -2.36 -2.54", "O -4.35 1.39 -4.22", "H -3.00 -2.83 0.18"]}, "run_times": ["the ground state of a slab in VASP, in PBEsol and then r²SCAN and then HSE06, with its answer to a field (116 atoms): 551 s on 16 vCPUs (AMD EPYC).", "a core hole of a slab in VASP, in PBEsol and then r²SCAN and then HSE06, 5 runs (116 atoms): 391 to 618 s each on 16 vCPUs (AMD EPYC)."]}